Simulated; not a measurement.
{"formula": "Zr3Zn4Al2", "space_group": "C2/m", "property": "orbital make-up of the electronic states", "method": {"name": "r²SCAN, with Löwdin's projections of the states", "program": "our DFT code", "known_error": "In our tests on 61 crystals, our DFT code and VASP agreed within 0.05 eV on a centre and 1 point on a share nine times in ten, but another choice of orbitals often changes a share by 10 to 60% of itself, and typically moves a centre by 0.1 eV, or by 0.3 for an early metal's d and 0.7 for a metal's p."}, "notes": ["Our DFT code projects the states on free atoms' orbitals, made orthogonal by Löwdin's method, and our own script averages over energy, so counts and shares are approximate.", "A shell's centre is the mean energy of the middle 80% of its filled states, over all its element's atoms, and its marks are the means around their 10% and 90% points. Its count includes its share of the bonds, so a formally empty shell has one too.", "In our tests against measurement (in arXiv:1505.05245 and arXiv:2007.11150), r²SCAN put the d states of Zn and Cd 1.6 to 3.2 eV too high.", "Energies are from the Fermi level, and states are counted down to −17 eV. A shell may have gaps between its marks, so its centre is a mean and needn't be a level. Weight in a distant band can pull a mark far out, and the centre too.", "Densities of states are of both spins, and are converged to about 5%, except beside narrow peaks and in dips. Those at the Fermi level are averaged over about 0.1 eV, so beside a steep edge they take in its tail.", "The rest of the states lies in shells that aren't named, such as most elements' outer s, or in no orbital, as between the atoms. Most metals' empty p shells aren't projected on, so their neighbours' counts and shares take in part of that weight."], "structure": {"cell": {"a": 9.88, "b": 4.302, "c": 8.132, "beta": 115.59}, "sites": [["Zr", "2a", 0, 0, 0], ["Zr", "4i", 0.3345, 0, 0.3317], ["Zn", "4i", 0.0586, 0, 0.3939], ["Zn", "4i", 0.2803, 0, 0.9494], ["Al", "4i", 0.388, 0, 0.7222]], "relaxed_in": "r²SCAN", "starting_structure": "a calculated one from the Alexandria database"}, "values": {"filled_shells": {"Zr 4d": {"electrons_per_atom": 3.5, "centre_eV": -1.81, "lower_mark_eV": -5.4, "upper_mark_eV": -0.3}, "Zn 3d": {"electrons_per_atom": 9.9, "centre_eV": -7.35, "lower_mark_eV": -7.8, "upper_mark_eV": -6.9}, "Al 3p": {"electrons_per_atom": 2.9, "centre_eV": -2.63, "lower_mark_eV": -6.4, "upper_mark_eV": -0.8}}, "states_at_the_fermi_level_per_eV_per_atom": 0.42, "mean_states_per_eV_per_atom_in_ranges_from_the_fermi_level": {"−1.5 to 0 eV": 0.65, "−0.3 to 0 eV": 0.45, "0 to 0.3 eV": 0.4, "0 to 1.5 eV": 0.36}, "shares_at_the_fermi_level_percent": {"Zr 4d": 76, "Al 3p": 8, "Zn 3d": 2, "the rest": 14}, "states_at_the_fermi_level_per_eV_per_atom_of_its_element": {"Zr 4d": 0.95, "Zn 3d": 0.017, "Al 3p": 0.15}}, "ground_state": {"method": "r²SCAN", "program": "our DFT code", "energy_above_hull_meV_per_atom": 12, "magnetic_order": "none"}, "notes_on_the_results": {"notes": ["Within 1.5 eV of the Fermi level the density of states, per eV and atom and averaged over about 0.1 eV, is highest (0.77) at −0.70 eV. It stays above half of that from −2.33 to +0.23 eV, which reaches beyond those 1.5 eV. Within 1.5 eV of the Fermi level it is lowest (0.25) at +0.70 eV."]}, "run_times": {"this_property": ["Our DFT code, r²SCAN single point with density of states (9 atoms, 10×10×10 k-mesh, 18×18×18 k-mesh for the density of states): 87 s on 16 vCPUs (AMD EPYC)."]}}